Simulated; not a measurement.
{"formula": "CaAl2B28", "space_group": "P1", "property": "spin–orbit splittings at the band edges", "method": {"name": "r²SCAN with spin–orbit coupling", "program": "dft", "known_error": "In our tests on 11 semiconductors with no atom heavier than tellurium, r²SCAN's split-off energies were typically 5% under the measured ones (in Carrier and Wei, arXiv:cond-mat/0403409), while its gaps are usually too narrow, and its spin splittings have had only one test against measurement (Sakano et al., arXiv:1205.3005)."}, "notes": ["The bands, and so the gap, were made self-consistent with spin–orbit coupling, with no atom moved.", "But for a few atoms, the crystal's cell is nearly 2 copies of a smaller one. The smaller cell's bands and phonon branches are folded into this one's zone, so a gap may be direct, or a state or mode lie at Γ, only by that folding.", "Coordinates of k are in the reciprocal axes of the conventional cell."], "structure": {"cell": {"a": 7.219, "b": 7.221, "c": 10.951, "alpha": 103.19, "beta": 101, "gamma": 111.19}, "sites": [["Ca", "1a", -0.001, 0.001, 0.0027], ["Ca", "1a", 0.2029, 0.4708, 0.2692], ["Al", "1a", 0.5594, 0.1821, 0.6188], ["Al", "1a", 0.5858, 0.4742, 0.8871], ["Al", "1a", 0.6202, 0.7693, 0.153], ["Al", "1a", 0.9386, 0.5248, 0.5815], ["B", "1a", 0.1976, 0.6002, 0.7769], ["B", "1a", 0.1992, 0.2538, 0.4367], ["B", "1a", 0.1993, 0.0945, 0.2757], ["B", "1a", 0.2009, 0.7591, 0.9365], ["B", "1a", 0.2181, 0.1121, 0.5499], ["B", "1a", 0.218, 0.3615, 0.7995], ["B", "1a", 0.2229, 0.615, 0.0527], ["B", "1a", 0.2283, 0.8652, 0.3008], ["B", "1a", 0.2301, 0.3697, 0.9679], ["B", "1a", 0.2387, 0.8718, 0.4673], ["B", "1a", 0.3502, 0.61, 0.9299], ["B", "1a", 0.3564, 0.1122, 0.4258], ["B", "1a", 0.3665, 0.2794, 0.7102], ["B", "1a", 0.3683, 0.6792, 0.6808], ["B", "1a", 0.3722, 0.5211, 0.5263], ["B", "1a", 0.3755, 0.0217, 0.0265], ["B", "1a", 0.3771, 0.1821, 0.1865], ["B", "1a", 0.3782, 0.7884, 0.2145], ["B", "1a", 0.3997, 0.2849, 0.0525], ["B", "1a", 0.4057, 0.7887, 0.551], ["B", "1a", 0.5111, 0.5193, 0.6792], ["B", "1a", 0.5129, 0.0218, 0.1824], ["B", "1a", 0.5584, 0.19, 0.9691], ["B", "1a", 0.5612, 0.9415, 0.7215], ["B", "1a", 0.5627, 0.4445, 0.2221], ["B", "1a", 0.567, 0.6973, 0.4708], ["B", "1a", 0.5668, 0.1792, 0.8095], ["B", "1a", 0.5755, 0.6892, 0.314], ["B", "1a", 0.6158, 0.7812, 0.9607], ["B", "1a", 0.6266, 0.7729, 0.8007], ["B", "1a", 0.6286, 0.0248, 0.0509], ["B", "1a", 0.6279, 0.5267, 0.5514], ["B", "1a", 0.6322, 0.2879, 0.4614], ["B", "1a", 0.6335, 0.2752, 0.3023], ["B", "1a", 0.6774, 0.4439, 0.0928], ["B", "1a", 0.6875, 0.9495, 0.5919], ["B", "1a", 0.7915, 0.1799, 0.2203], ["B", "1a", 0.792, 0.6859, 0.7218], ["B", "1a", 0.8205, 0.6796, 0.0622], ["B", "1a", 0.8182, 0.4449, 0.2459], ["B", "1a", 0.8169, 0.2842, 0.0856], ["B", "1a", 0.8251, 0.1905, 0.5585], ["B", "1a", 0.8205, 0.9488, 0.7466], ["B", "1a", 0.8231, 0.7889, 0.5892], ["B", "1a", 0.8378, 0.3582, 0.8423], ["B", "1a", 0.8415, 0.8555, 0.3467], ["B", "1a", 0.9623, 0.6011, 0.8063], ["B", "1a", 0.9606, 0.0951, 0.305], ["B", "1a", 0.9711, 0.1025, 0.4724], ["B", "1a", 0.9724, 0.6033, 0.9723], ["B", "1a", 0.9722, 0.3529, 0.7235], ["B", "1a", 0.9762, 0.853, 0.2239], ["B", "1a", 0.9922, 0.2121, 0.8363], ["B", "1a", 0.9927, 0.3721, 0.9951], ["B", "1a", 0.9968, 0.7099, 0.3366], ["B", "1a", 1.0004, 0.864, 0.4958]], "relaxed_in": "r²SCAN", "starting_structure": "a guess, made by putting other elements into another crystal's structure, and relaxing or resizing it with learned potentials"}, "values": {"r²SCAN_gap_without_the_coupling_eV": 0.97, "r²SCAN_gap_with_the_coupling_eV": 0.97, "valence_top_at": "near k = (0.54, −0.46, 0.46)", "conduction_bottom_at": "zone-boundary point k = (0, 0.5, −0.5)", "valence_spin_splitting_meV": 0, "valence_spin_splitting_coefficient_α_eV_Å": "under 0.05", "conduction_spin_splitting_meV": 0, "conduction_spin_splitting_coefficient_α_eV_Å": "under 0.05"}, "ground_state": {"method": "r²SCAN", "program": "dft", "energy_above_hull_meV_per_atom": 0, "magnetic_order": "none"}, "notes_on_the_results": {"notes": ["Without the coupling, neither edge is a threefold level that lies clear of the other bands, so no split-off energy is given.", "Spins at the valence edge: the band's two branches lie within 1 meV of each other. Near the zone-boundary point k = (0.5, −0.5, 0.5) they have no splitting that is linear in k, or one with a coefficient under 0.05 eV Å.", "Spins at the conduction edge: the band's two branches lie within 1 meV of each other. Near the zone-boundary point k = (0, 0.5, −0.5) they have no splitting that is linear in k, or one with a coefficient under 0.05 eV Å.", "The remaining notes are on the crystal's structure and ground state.", "At its size, the gap in r²SCAN is typically 20 to 40% too narrow, by our tests, and can be under half the real one."]}, "run_times": {"this_property": ["r²SCAN+SOC single point with band energies (62 atoms, 24 k-points, with a search for the band edges over many further k-points): 3.3 min on 16 vCPUs (AMD EPYC)."]}}